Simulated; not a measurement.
{"formula": "RhAuSb6", "space_group": "C2/m", "property": "Mössbauer parameters", "of": {"nucleus": "197Au"}, "method": {"name": "r²SCAN+rVV10", "program": "dft", "known_error": "Those of linear gold(I) were 11 to 38% too small, and those of square-planar gold(III) up to 1.9 mm/s off, most of all where the measured one is near zero."}, "notes": ["Spin–orbit coupling is left out, which can move the gradients at and beside Au and Sb. In our tests it moved some heavy elements' by next to nothing, and Bi's in Bi₂Se₃ by over half."], "structure": {"cell": {"a": 13.35, "b": 9.442, "c": 9.512, "beta": 134.32}, "sites": [["Rh", "4e", 0.25, 0.25, 0], ["Au", "4f", 0.25, 0.25, 0.5], ["Sb", "4i", 0.1443, 0, 0.2959], ["Sb", "4i", 0.1643, 0, 0.0106], ["Sb", "8j", 0.0093, 0.3474, 0.8554], ["Sb", "8j", 0.1515, 0.155, 0.6619]], "relaxed_in": "r²SCAN+rVV10", "starting_structure": "a calculated one from the Alexandria database"}, "values": {"sites": {"Au": {"isomer_shift_mm_per_s": null, "quadrupole_splitting_mm_per_s": 0.23, "Vzz_1e21_V_per_m2": 2.1, "asymmetry": 0.46, "Vzz_axis": "at 69° to its shortest bond (to Sb)"}}}, "ground_state": {"method": "r²SCAN+rVV10", "program": "dft", "energy_above_hull_meV_per_atom": 80, "magnetic_order": "none"}, "notes_on_the_results": {"notes": ["The parameters are for atoms at rest. Velocities are for the γ ray of 77.3 keV. The splitting has the sign of eQVzz, for the ground level's tabulated quadrupole moment Q of +547 mb (Stone, IAEA, INDC(NDS)-0833, 2021).", "At Au the isomer shift comes out as +2.08 mm/s.", "At Au, a coarser mesh of k-points changes the quadrupole splitting by 0.02 mm/s.", "By Löwdin's projections in the DFT code, Au's d orbitals hold 9.56 electrons, and dxy + dx²−y² − (dxz + dyz)/2 − dz² is −0.04, with z along the axis of Vzz. These counts move charge from anions to cations, so they compare only between sites with like neighbours, and to about 0.03 electron. A positive imbalance makes Vzz more positive, but uneven p orbitals, which aren't counted, often outweigh it.", "The isomer shift is against a source in Pt, from the density at the nucleus by a straight line that is fitted to the measured shifts of 12 sites. It misses those by nearly a fifth of their range, so the shift isn't given as a value."]}, "run_times": {"this_property": ["r²SCAN+rVV10 single point with electric field gradients (16 atoms, 500 k-points): 60 s on 16 vCPUs (Intel Xeon).", "r²SCAN+rVV10 single point with electric field gradients on a coarser k-mesh as a check (16 atoms, 6×6×6 k-mesh): 65 s on 4 vCPUs (Intel Xeon).", "r²SCAN+rVV10 single point (16 atoms, 6×6×6 k-mesh): 19 s on 16 vCPUs (AMD EPYC).", "Together these used 25 vCPU-minutes."]}}